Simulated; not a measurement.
{"formula": "Mn2FeTaO6", "space_group": "R3", "property": "band gap and magnetic moments under pressure", "method": {"name": "r²SCAN+U (U = 1.7 eV on Mn and 2.5 eV on Fe), from cells of slightly less and more volume with the shape and atoms relaxed, at 0 K", "program": "dft", "known_error": "In our tests of r²SCAN on nine mostly stiff crystals without moments, the gap's dE/d ln V was on average 1.0 eV from the measured one and its dE/dP 7 meV per GPa, though a soft crystal's error per GPa can be many times that, and those tests say nothing of a magnet's slopes."}, "notes": ["The slopes leave out spin–orbit coupling, which can change them.", "The remaining notes are on the crystal's structure and ground state.", "A non-collinear magnetic order, of which none was calculated, may be lower.", "In our tests on oxides, the gap in r²SCAN with a U missed measured ones by 0.5 eV on average, and was about as often too wide as too narrow.", "r²SCAN+U can choose the wrong magnetic order, or give one to a crystal that really has none."], "caution": "Some of these results are doubtful; see the notes after them.", "structure": {"cell": {"a": 5.269, "c": 13.924}, "sites": [["Mn", "3a", 0, 0, 0], ["Mn", "3a", 0, 0, 0.4968], ["Fe", "3a", 0, 0, 0.7204], ["Ta", "3a", 0, 0, 0.2172], ["O", "9b", 0.0519, 0.3412, 0.2853], ["O", "9b", 0.0541, 0.7025, 0.7867]], "relaxed_in": "r²SCAN+U (U = 1.7 eV on Mn and 2.5 eV on Fe)", "starting_structure": "a calculated one from the Materials Project"}, "values": {"gap_slope_with_pressure_meV_per_GPa": -0.2, "gap_slope_with_log_volume_eV": 0.04, "least_direct_gap_slope_with_log_volume_eV": 0.16, "log_moment_slope_with_log_volume": 0.09, "hydrostatic_bulk_modulus_GPa": 180}, "ground_state": {"method": "r²SCAN+U", "program": "dft", "energy_above_hull_meV_per_atom": 29, "band_gap_eV": 1.9, "band_gap_with_spin_orbit_eV": 1.89, "magnetic_order": "antiferromagnetic"}, "notes_on_the_results": {"notes": ["With 2% less and more volume (steps of 0.02 in ln V), and the shape and atoms relaxed, in the same magnetic order, the pressure changes by +3.79 and −3.42 GPa, which is a bulk modulus of 180 GPa. Each 1% of volume changes a by 0.26% and c by 0.48%.", "The r²SCAN+U gap changes by −1 meV when squeezed and by 0 meV when stretched, so dE/d ln V is 0.04 eV and dE/dP is −0.2 meV per GPa.", "The least direct gap changes by −4 meV when squeezed and by +2 meV when stretched, so its dE/d ln V is 0.16 eV and its dE/dP is −0.9 meV per GPa.", "The integral of the spin density's size, which is 1.45 μB per atom, changes by −0.18% when squeezed and by +0.17% when stretched, so d ln m/d ln V is 0.09.", "A slope of under 1 eV in the volume is within the method's error, so even its sign is unsure."]}, "run_times": {"this_property": ["r²SCAN+U relaxation in a fixed cell, 5 runs (20 atoms, 196 k-points, spin-polarised): from 29 s (4 steps) to 38 s (6 steps) on 16 vCPUs (AMD EPYC), summing to 2.9 min.", "r²SCAN+U single point with band energies, 3 runs (20 atoms, 196 k-points, bands at 29 k-points, spin-polarised): 20 to 24 s each on 16 vCPUs, summing to 65 s.", "Together these used 63 vCPU-minutes."]}}